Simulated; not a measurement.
{"formula": "LiAcO2", "space_group": "Cmcm", "property": "Bader charges", "method": {"name": "r²SCAN, with Bader's analysis of the density", "program": "our DFT code", "known_error": "In our tests on over 100 crystals, our DFT code's and VASP's mean charges of an element differed by 0.01 e in the median, and by about 0.3 e at most, in perchlorates, where our DFT code's match a calculation with all the electrons."}, "notes": ["A Bader charge is not an oxidation state: in a salt it's usually smaller, and in an alloy it also counts how the atoms share the space.", "Our own script averages the atoms' charges, and gives any maximum of the density on a bond between two like atoms of a non-metal or metalloid to those atoms.", "The values leave out spin–orbit coupling.", "The remaining notes are on the crystal's structure and ground state.", "The gap in r²SCAN is typically 20 to 30% too narrow, by our tests."], "values": {"mean_charges_e": {"Li": 0.87, "Ac": 2.19, "O": -1.53}, "mean_basin_volumes_Å3": {"Li": 2.8, "Ac": 21.0, "O": 15.4}}, "structure": {"cell": {"a": 3.53, "b": 11.077, "c": 5.58}, "sites": [["Li", "4c", 0, 0.1105, 0.25], ["Ac", "4c", 0, 0.3763, 0.25], ["O", "4a", 0, 0, 0], ["O", "4c", 0, 0.7092, 0.25]], "relaxed_in": "r²SCAN", "starting_structure": "a calculated one from the Alexandria database"}, "ground_state": {"method": "r²SCAN", "program": "our DFT code", "energy_above_hull_meV_per_atom": 25, "magnetic_order": "none"}, "run_times": {"this_property": ["Our DFT code, r²SCAN single point with Bader charges (8 atoms, 384 k-points): 26 s on 4 vCPUs (Intel Xeon)."]}}